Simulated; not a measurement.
{"formula": "Cs2PtI2Cl4", "space_group": "I4/mmm", "property": "electric field gradients and quadrupole couplings", "method": {"name": "r²SCAN+rVV10", "program": "dft", "known_error": "In our tests on 74 crystals, 83 quadrupole couplings of various elements lay typically 10% from the measured ones, and within 25% four times in five, though small ones can be far off."}, "notes": ["The gradients are for atoms at rest. Vzz is the tensor's principal value of largest size. A coupling is the size of eQVzz/h, for the isotope's tabulated quadrupole moment Q (Stone, IAEA, INDC(NDS)-0833, 2021).", "Spin–orbit coupling is left out, which can move the gradients at and beside Pt and I. In our tests it moved some heavy elements' by next to nothing, and Bi's in Bi₂Se₃ by over half.", "The remaining notes are on the crystal's structure and ground state.", "The ground state's two gaps alone don't show whether spin–orbit coupling has inverted the bands.", "With spin–orbit coupling a gap in r²SCAN+rVV10 is usually too narrow, unless the bands are inverted, so it needn't be nearer the real one than the gap without."], "caution": "The crystal's structure or ground state is in some doubt; see the notes after the results.", "values": {"sites": {"Cs": {"Vzz_1e21_V_per_m2": 3.87, "asymmetry": 0.0, "isotope": "133Cs", "quadrupole_coupling_size_MHz": 0.321, "highest_NQR_line_MHz": 0.069}, "Pt": {"Vzz_1e21_V_per_m2": null}, "I": {"Vzz_1e21_V_per_m2": 116, "asymmetry": 0.0, "isotope": "127I", "quadrupole_coupling_size_MHz": 1931, "highest_NQR_line_MHz": 579}, "Cl": {"Vzz_1e21_V_per_m2": 21.8, "asymmetry": 0.0, "Vzz_axis": "at right angles to c (towards a neighbouring Pt)", "isotope": "35Cl", "quadrupole_coupling_size_MHz": 43.0, "highest_NQR_line_MHz": 21.5}}}, "structure": {"cell": {"a": 8.085, "c": 8.795}, "sites": [["Cs", "4d", 0, 0.5, 0.25], ["Pt", "2a", 0, 0, 0], ["I", "4e", 0, 0, 0.3342], ["Cl", "8h", 0.2028, 0.2028, 0]], "relaxed_in": "r²SCAN+rVV10", "starting_structure": "a calculated one, made by putting other elements into a structure from the Materials Project or the Crystallography Open Database and relaxing it with the learned potential PET-OMat"}, "ground_state": {"method": "r²SCAN+rVV10", "program": "dft", "energy_above_hull_meV_per_atom": 30, "magnetic_order": "none"}, "notes_on_the_results": {"notes": ["In 10²¹ V/m², Vzz comes out as +7.32 (asymmetry 0.00) at Pt. That isn't given as a value, since it's what is left of large parts that cancel, on which our codes have disagreed.", "Among the atoms of Cl, Vzz lies along 2 different directions.", "By Löwdin's projections, Cl's p orbital along the axis of Vzz holds 1.57 electrons, and the two across it 1.90 each on average. These counts move charge from anions to cations, so they compare only between sites with like neighbours, and to about 0.03 electron. In our tests such counts followed large changes of a gradient, but not always those of about 10%.", "The remaining notes are on the crystal's structure and ground state.", "Started from a learned potential's guess instead, DFT relaxes the crystal into another form, with space group I4/mmm and 32.32 Å³ per atom, which is 22 meV per atom lower, and which the energy above the hull doesn't count.", "In r²SCAN+rVV10, a gap as narrow as this crystal's is often half the real one, or less."]}, "run_times": {"this_property": ["r²SCAN+rVV10 single point with electric field gradients (9 atoms, 5×5×5 k-mesh): 16 s on 4 vCPUs (Intel Xeon).", "r²SCAN+rVV10 single point (9 atoms, 5×5×5 k-mesh): 20 s on 4 vCPUs (Intel Xeon).", "Together these used 2.4 vCPU-minutes."]}}